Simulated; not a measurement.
{"formula": "CuGaBr4", "space_group": "P-42c", "property": "refractive index and optical absorption", "method": {"name": "r²SCAN+rVV10 by independent particles, moved to HSE06's gap, without excitons, local fields, phonons or spin–orbit coupling", "program": "dft", "known_error": "In our tests on 54 crystals with direct gaps over 1.2 eV, it missed the refractive index measured below the gap by 3% on average, while Abbe numbers were about a quarter too high, and absorption near the edge was often only half the measured."}, "notes": ["The onsets share the error of HSE06's gap. In our tests on 80 compounds of Cu or Ag, HSE06 missed the measured gap by 0.35 eV on average, and was usually too narrow.", "The remaining notes are on the crystal's structure and ground state.", "r²SCAN+rVV10 puts Cu's and Ag's filled d levels too high, so such a compound's gap is typically 1 to 2 eV too narrow, and can close."], "values": {"refractive_index_at_long_wavelengths": 1.95, "electronic_permittivity": 3.79, "refractive_index_at_589_nm": 2.0, "refractive_index_at_589_nm_by_polarisation": {"across c": 1.99, "along c": 2.03}, "birefringence_at_long_wavelengths": 0.025, "birefringence_at_589_nm": 0.036, "abbe_number": 21, "onset_of_direct_absorption_at_1_per_μm_eV": 3.37, "onset_above_band_gap_eV": 0.06, "onset_of_direct_absorption_at_10_per_μm_eV": 3.93, "direct_absorption_at_589_nm_per_μm": 0, "efficiency_of_an_ideal_solar_cell_0.5_μm_thick_by_direct_absorption_percent": 1.9}, "structure": {"cell": {"a": 5.607, "c": 10.654}, "sites": [["Cu", "2e", 0, 0, 0], ["Ga", "2b", 0.5, 0, 0.25], ["Br", "8n", 0.2506, 0.2617, 0.6251]], "relaxed_in": "r²SCAN+rVV10", "starting_structure": "a calculated one from the Materials Project"}, "ground_state": {"method": "r²SCAN+rVV10", "program": "dft", "energy_above_hull_meV_per_atom": 0, "magnetic_order": "none"}, "notes_on_the_results": {"notes": ["Every transition is moved up by 1.27 eV, which makes the least direct gap 3.32 eV, as in HSE06. That is also its band gap, to within 0.02 eV.", "The transition across r²SCAN+rVV10's least direct gap, at Γ, is weak: its Kane energy 2|p|²/m is 0.64 eV, as a mean over polarisations (0.00 across c and 1.9 along c). The first transition at that point whose mean Kane energy is 1 eV or more lies 2.07 eV higher.", "The polarisations' onsets lie close together: their spread, from where one reaches 1 per μm to where all do, is 0.06 eV.", "Up to 10 eV, the mean ε₂, smoothed by 0.1 eV, has peaks of 1.8 at 4.1 eV, 3.7 at 6.3 eV and 7.4 at 9.2 eV."]}, "run_times": {"this_property": ["HSE06 single point (12 atoms, 32 k-points): 21 s on 16 vCPUs (Intel Xeon).", "r²SCAN+rVV10 single point with independent-particle optics (12 atoms, 75 k-points, 120 bands, k·p interpolation between the k-points): 78 s on 4 vCPUs (Intel Xeon).", "r²SCAN+rVV10 single point with independent-particle optics (12 atoms, 75 k-points, 1 k-point for the optics, 23 empty bands): 63 s on 4 vCPUs (Intel Xeon).", "Together these used 15 vCPU-minutes."]}}